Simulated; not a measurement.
{"formula": "Ca2Ta2O7", "space_group": "C2/m", "property": "point defect", "of": {"defect": "Ca on Ta's site"}, "method": {"name": "r²SCAN supercell at one k-point, searched from several starting structures in PBEsol, corrected for its size, and set against HSE06's band edges", "program": "VASP 6.6.1, with our DFT code for the band edges and the permittivity, and pydefect 0.10.1 for the correction"}, "notes": ["Charges from +3 to −3 were calculated, in a supercell of 66 atoms whose images lie 9.7 Å apart. There, at one mean-value k-point, away from Γ, VASP relaxed 30 defect structures with PBEsol, and then, with r²SCAN, the best at each charge that the defect held. A relaxation stops, often at its first step in the second functional, once it is predicted to gain under 4 meV more in the first or 8 meV in the second, and that gain is counted. One that runs out of steps may have up to 50 meV left. The size correction (after Kumagai and Oba) uses a static permittivity of 6.7 to 14.2 by axis.", "The band edges are HSE06's, by our DFT code, 6.2 eV apart. Aligned by the mean electrostatic potential, HSE06's valence-band top lies 0.72 eV below r²SCAN's, and its conduction-band bottom 0.41 eV above r²SCAN's, whose gap is 5.12 eV with the supercell's settings. These values leave out spin–orbit coupling, which narrows the ground state's gap by 0.05 eV. Unless it is said below, a deep level stays put while those edges move, so its depth changes by that edge's shift.", "This Ca has no valence electron left to give once the defect's charge is −3, so at −1 the further holes are on the host's atoms. Only the nearest neighbours are listed, so longer bonds may be left out.", "The remaining notes are on the crystal's structure and ground state.", "In a wide-gap oxide of Ti, V, Nb, Ta, Mo or W, the gap in r²SCAN is typically 0 to 15% below the measured edge of absorption, by our tests."], "caution": "Some of these results are doubtful; see the notes after them.", "values": {"stable_charges": null, "transition_levels": null, "formation_energy_with_fermi_level_at_valence_band_top_eV": null, "formation_energy_with_fermi_level_in_mid_gap_eV": null}, "structure": {"cell": {"a": 6.709, "b": 9.698, "c": 5.514, "beta": 100.68}, "sites": [["Ca", "4g", 0, 0.3122, 0], ["Ta", "4i", 0.255, 0, 0.3906], ["O", "2c", 0, 0, 0.5], ["O", "4i", 0.4345, 0, 0.707], ["O", "8j", 0.2265, 0.1588, 0.2055]], "relaxed_in": "r²SCAN", "starting_structure": "a calculated one from the Alexandria database"}, "ground_state": {"method": "r²SCAN", "program": "our DFT code", "energy_above_hull_meV_per_atom": 58, "magnetic_order": "none"}, "notes_on_the_results": {"notes": ["The defect's levels aren't settled, since at a charge of +3 and +1 a run didn't finish or didn't settle.", "The study goes on without counting those runs of the defect, so none of the numbers below is settled. That leaves no calculated state at a charge of +1, though one there may be stable. It may lie far lower, so any formation energy below may be far too high, and any charge beyond those that were calculated is a guess. As the Fermi level rises through the gap, the defect's charge goes from +3 to +2, then 0, then −1, then −2, then −3. (+3/+2) lies 0.03 eV above the valence-band top and 6.22 eV below the conduction-band bottom. (+2/0) isn't settled: at a charge of +1, a state that holds its electron may be missing. Whatever that state's energy, the charges +2 and 0 cross 1.57 eV above the valence-band top and 4.68 eV below the conduction-band bottom. The charge of 0 may not be stable at all, since the state at a charge of +1 may lie lower. (0/−1) lies 2.23 eV above the valence-band top and 4.02 eV below the conduction-band bottom. (−1/−2) lies 2.54 eV above the valence-band top and 3.71 eV below the conduction-band bottom. (−2/−3) lies 3.52 eV above the valence-band top and 2.73 eV below the conduction-band bottom.", "At a charge of −3, it has 5 O at 2.14 to 2.51 Å, where Ta had 5 O at 1.84 to 2.25 Å. At a charge of −2, with one unpaired electron and 90% of the atoms' spin on two O, it has 5 O at 2.13 to 2.43 Å, where Ta had 5 O at 1.84 to 2.25 Å. At a charge of −1, it has 5 O at 2.06 to 2.44 Å, where Ta had 5 O at 1.84 to 2.25 Å, and lies 0.6 Å off the site, and one O atom has moved 1.3 Å off its site, and two O have formed a bond of 1.45 Å. At a charge of 0, with one unpaired electron and 74% of the atoms' spin on two O, it has 4 O at 2.08 to 2.38 Å, where Ta had 4 O at 1.84 to 1.93 Å, and lies 0.9 Å off the site, and one O atom has moved 1.4 Å off its site, and two O have formed a bond of 1.40 Å. At a charge of +2, with one unpaired electron and 93% of the atoms' spin on two O, it has 6 O at 2.19 to 2.48 Å, where Ta had 5 O at 1.84 to 2.25 Å, and lies 1.2 Å off the site, and 2 O atoms have moved 1.4 to 1.5 Å off their sites, and two O have formed a bond of 1.35 Å.", "Formation energy, not settled: 4.29 eV with the Fermi level in mid-gap (2.60 eV at the valence-band top and −4.68 eV at the conduction-band bottom), under the conditions of growth that favour the defect most, with chemical potentials, counted from the elements at 0 K, of −5.79 eV for Ca and −8.61 eV for Ta, in equilibrium with O₂ gas at 1000 K and 1 bar, solid Ca₅Ta₄O₁₅ (structure by analogy) and solid CaTa₂O₆ from the Materials Project. Under the conditions that favour it least, it costs 5.17 eV more. Where the energy is below zero, the defect would form until it had moved the Fermi level. These energies put the crystal 49 meV per atom above its competing phases of other formulas, so it is taken as level with them, which narrows the chemical potentials' range or fixes them.", "At a charge of −3 the defect can capture a hole from the valence-band top, which frees 3.52 eV. Its luminescence isn't settled, since its levels aren't, so these numbers are only for information. The atoms then move, by 2.0 amu^½ Å in mass-weighted distance, and give 0.77 eV to phonons, so the emission peaks at 2.75 eV. Of that relaxation, 0.39 eV is the correction for the cell's size, mostly for the ions' polarisation beyond it. The motion and its forces are only those within the cell. By the forces that set off that motion, the phonons' mean energy is 60 meV, and so the Huang–Rhys factor is 13. That makes the band 0.50 eV wide at half its height in the cold, and 0.56 eV at 300 K. The two states' parabolas cross 2.5 eV up, which is the classical barrier to capture without light. Any error in HSE06's gap passes into these energies.", "At a charge of +3 at least one starting structure didn't settle, or rearranged the whole cell, and is left out. That near the valence-band top, and at so high a charge, (+3/+2) may not lie in the gap at all, given the error of the correction for the cell's size.", "The remaining notes are on the crystal's structure and ground state.", "The crystal lies 58 meV per atom above another structure of this formula, one built by analogy with a form of Ca₂Nb₂O₇, in space group P2_1.", "Another structure of this formula, a measured one (COD 1001177) in space group Fd-3m, lies 42 meV per atom below the crystal."], "on_the_method": {"known_error": "This sort of defect wasn't checked systematically, but donors' levels deeper than 0.1 eV were 0.4 eV from measured ones on average, and anion vacancies' 0.6 eV; formation energies were 0.5 eV off for Schottky and Frenkel pairs, nearly all in halides, and a like calculation of neutral oxygen vacancies was 0.8 eV off."}}, "run_times": {"this_property": ["Our DFT code, r²SCAN single point (11 atoms, 60 k-points): 6 s on 4 vCPUs (AMD EPYC).", "Our DFT code, HSE06 single point with band energies (11 atoms, 30 k-points, bands at 7 k-points): 57 s on 16 vCPUs (AMD EPYC).", "Our DFT code, r²SCAN single point with band energies (11 atoms, 135 k-points, bands at 4 k-points): 7 s on 4 vCPUs (AMD EPYC).", "Our DFT code, r²SCAN DFPT Γ-point phonons, permittivity and Born charges with their ground state (11 atoms, 60 k-points, further k-points of its own for the field's response): 20 s on 16 vCPUs (AMD EPYC).", "pydefect, finite-size charge corrections, 33 runs: 2 to 4 s each on 4 vCPUs, summing to 91 s.", "Its runs, timed or not, include those on the perfect crystal, and any on an element, but not those behind its hull of competing phases."]}}